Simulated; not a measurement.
{"formula": "C14H17N3O4", "space_group": "P-1", "property": "Bader charges", "method": {"name": "r²SCAN+rVV10, with Bader's analysis of the density", "program": "our DFT code", "known_error": "In our tests on over 100 crystals, our DFT code's and VASP's mean charges of an element differed by 0.01 e in the median, and by about 0.3 e at most, in perchlorates, where our DFT code's match a calculation with all the electrons."}, "notes": ["Sites are numbered by element in the order of the structure's list, and are given only where an element's atoms differ by 0.05 e or more.", "A Bader charge is not an oxidation state: in a salt it's usually smaller, and in an alloy it also counts how the atoms share the space.", "Our own script averages the atoms' charges, and gives any maximum of the density on a bond between two like atoms of a non-metal or metalloid to those atoms.", "The remaining notes are on the crystal's structure and ground state.", "In a crystal of molecules, the gap in r²SCAN+rVV10 was typically 35 to 45% narrower than by G₀W₀ in our tests."], "structure": {"cell": {"a": 7.137, "b": 9.502, "c": 10.129, "alpha": 91.92, "beta": 98.77, "gamma": 107.67}, "sites": [["C", "2i", 0.0578, 0.1831, 0.2236], ["C", "2i", 0.0658, 0.3005, 0.1434], ["C", "2i", 0.0771, 0.9718, 0.8146], ["C", "2i", 0.1731, 0.466, 0.6983], ["C", "2i", 0.1811, 0.2129, 0.3486], ["C", "2i", 0.1931, 0.4403, 0.1921], ["C", "2i", 0.2073, 0.5972, 0.6357], ["C", "2i", 0.2548, 0.4646, 0.8321], ["C", "2i", 0.2741, 0.8716, 0.5234], ["C", "2i", 0.3061, 0.3563, 0.3875], ["C", "2i", 0.3266, 0.7299, 0.7076], ["C", "2i", 0.3774, 0.596, 0.9019], ["C", "2i", 0.4184, 0.7295, 0.8415], ["C", "2i", 0.4426, 0.1341, 0.0914], ["H", "2i", 0.0238, 0.7119, 0.9553], ["H", "2i", 0.081, 0.3626, 0.642], ["H", "2i", 0.1219, 0.8351, 0.2081], ["H", "2i", 0.1115, 0.8339, 0.5133], ["H", "2i", 0.1441, 0.596, 0.5315], ["H", "2i", 0.1785, 0.1254, 0.4145], ["H", "2i", 0.1974, 0.5343, 0.1333], ["H", "2i", 0.2002, 0.9089, 0.995], ["H", "2i", 0.2253, 0.3612, 0.8794], ["H", "2i", 0.3244, 0.7991, 0.2096], ["H", "2i", 0.3235, 0.8077, 0.4522], ["H", "2i", 0.3257, 0.9884, 0.5068], ["H", "2i", 0.4044, 0.3807, 0.4838], ["H", "2i", 0.3478, 0.2013, 0.7278], ["H", "2i", 0.4276, 0.0343, 0.144], ["H", "2i", 0.4463, 0.599, 1.0053], ["H", "2i", 0.4834, 0.6632, 0.3124], ["O", "2i", 0.0726, 0.0736, 0.7417], ["O", "2i", 0.2021, 0.8032, 0.1514], ["O", "2i", 0.3647, 0.8636, 0.6574], ["O", "2i", 0.471, 0.2286, 0.6912], ["N", "2i", 0.2037, 0.9924, 0.9323], ["N", "2i", 0.3129, 0.4693, 0.3114], ["N", "2i", 0.3328, 0.1301, 0.9767]], "relaxed_in": "r²SCAN+rVV10", "starting_structure": "a measured one from the Crystallography Open Database"}, "values": {"mean_charges_e": {"C": 0.29, "H": 0.23, "O": -1.23, "N": -1.0}, "charges_of_unlike_sites_e": {"C1": -0.04, "C2": -0.03, "C3": 1.5, "C4": -0.04, "C5": -0.03, "C6": 0.55, "C7": -0.02, "C8": -0.03, "C9": 0.43, "C10": 0.56, "C11": 0.53, "C12": -0.04, "C13": 0.01, "C14": 0.64, "H1": 0.11, "H2": 0.05, "H3": 0.61, "H4": 0.04, "H5": 0.06, "H6": 0.09, "H7": 0.09, "H8": 0.5, "H9": 0.08, "H10": 0.64, "H11": 0.07, "H12": 0.07, "H13": 0.08, "H14": 0.62, "H15": 0.11, "H16": 0.07, "H17": 0.61, "O1": -1.24, "O2": -1.26, "O3": -1.16, "O4": -1.25, "N1": -0.91, "N2": -1.31, "N3": -0.78}, "mean_basin_volumes_Å3": {"C": 9.4, "H": 4.7, "O": 17.2, "N": 13.6}}, "ground_state": {"method": "r²SCAN+rVV10", "program": "our DFT code", "energy_above_hull_meV_per_atom": 213, "magnetic_order": "none"}, "notes_on_the_results": {"notes": ["The remaining notes are on the crystal's structure and ground state.", "Its volume ends 9% smaller than in the measured structure from which it began. The calculation leaves out thermal and zero-point expansion."]}, "run_times": {"this_property": ["Our DFT code, r²SCAN+rVV10 single point with Bader charges (76 atoms, 72 k-points): 29 s on 16 vCPUs (AMD EPYC)."]}}